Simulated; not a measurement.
{"material": "amorphous Si₆₀B₄₀ oxynitride with 59% N", "family": "silicate glasses and oxynitrides", "design": {"base": "Si", "second": "B", "second_percent": 40, "third": null, "third_percent": 0, "fourth": null, "fourth_percent": 0, "nitrogen": 59}, "nominal_atomic_percent": {"B": 16.74, "N": 34.31, "O": 23.84, "Si": 25.11}, "method": "One cell of this glass, which learned potentials quenched from the melt and DFT then relaxed. One cell's values scatter about the glass's. Springs kept the hot anions from pairing. So fast a quench leaves more disorder than a real glass has, and the composition may really crystallise or unmix. VASP then calculated the cells in r²SCAN+rVV10 at one k-point, without spin. A cell counts as relaxed if no force is over 0.15 eV/Å. A learned potential proposes how the ions follow a strain or a field, and directions in which it slides are pinned. That can leave one cell's modulus a fifth too high. The moduli are Voigt's averages, an upper bound. Neighbours are counted within 1.32 times the cation's usual distance to its three nearest anions, and their means are over the cations. The mean bond length averages each kind of bond's median. The formation energy is from the elements' crystals and molecules, whose runs had their own cutoff and k-meshes, with no correction. The electrons' responses are plain r²SCAN's. The spectrum is of independent electrons on a finer mesh, with the empty bands raised by HSE06's shift. Tauc's line is fitted where α is 30,000 to 200,000 per cm, and no gap is given where it ends well below the cells' lowest transitions. The index is at 633 nm, from ε∞ in a finite field, with that spectrum's dispersion.", "check_against_measurements": {"summary": "Against measurements on dense films and bulk glasses of oxides and oxynitrides, this method's mean error, and its root-mean-square error in a change, were: density 1% low and 5% (45 cases); Young's modulus 18% low and 21% (29 cases); index 1% high and 3% (34 cases); dielectric constant κ 3% low and 37% (76 cases); Tauc gap 13% low and 23% (31 cases, and 1 with no value). Over amorphous materials of all sorts, they were 1% high and 2% for 50 bond lengths, and 1% high and 13% for 53 coordination numbers. No formation energy or thermal conductivity was compared.", "properties": {"density": {"bar": "met", "least_change_taken_as_resolved": "12%"}, "Young's modulus": {"bar": "missed, with an error in a change of 21% (23% among films), against a bar of 11% and 64% for predicting no change", "least_change_taken_as_resolved": "26%"}, "refractive index": {"bar": "missed, with an error in a change of 4.1% among films, against a bar of 3.5% and 19% for predicting no change", "least_change_taken_as_resolved": "7%"}, "dielectric constant κ": {"bar": "missed, with an error in a change of 37% (45% among films), against a bar of 15% and 90% for predicting no change", "least_change_taken_as_resolved": "57%"}, "Tauc gap": {"bar": "missed, with an error in a change of 23%, against a bar of 9% and 39% for predicting no change", "least_change_taken_as_resolved": "26%"}, "mean bond length": {"bar": "missed, with an error in a change of 2.7% among films, against a bar of 2% and 22% for predicting no change", "least_change_taken_as_resolved": "4%"}, "mean coordination number": {"bar": "missed, with an error in a change of 13% (15% among films), against a bar of 10% and 69% for predicting no change", "least_change_taken_as_resolved": "17%"}}}, "caution": "Some of these results are doubtful; see the notes after them.", "atoms_in_the_cell": {"B": 17, "N": 35, "O": 23, "Si": 25}, "density_g_per_cm3": 2.475, "youngs_modulus_gpa": 140.468, "mean_coordination": 3.595, "mean_bond_length_angstrom": 1.608, "formation_energy_ev_per_atom": -1.595, "bulk_modulus_gpa": 92.074, "shear_modulus_gpa": 56.379, "failures": [], "structure_from_the_learned_potential": {"cubic_cell_side_angstrom": 10.553, "positions_angstrom": {"B": [[0.661, 3.925, 7.912], [10.198, 4.648, 4.43], [7.629, 10.266, 0.109], [0.733, 6.723, 8.311], [6.821, 5.48, 9.369], [7.266, 7.911, 10.103], [6.395, 2.479, 4.016], [2.383, 0.703, 6.444], [8.796, 6.632, 4.892], [5.345, 7.939, 0.864], [6.334, 6.998, 4.74], [2.644, 7.65, 9.497], [9.083, 6.241, 9.475], [8.772, 4.211, 8.863], [7.833, 1.05, 5.549], [6.467, 9.603, 2.119], [9.958, 6.785, 2.919]], "N": [[2.32, 0.275, 7.868], [9.622, 3.803, 7.871], [6.036, 7.96, 5.733], [4.841, 6.655, 1.246], [9.835, 7.007, 8.526], [4.4, 1.431, 1.726], [7.641, 6.588, 9.703], [6.552, 0.009, 0.996], [4.803, 0.399, 9.4], [7.306, 4.266, 8.796], [5.907, 2.631, 0.064], [1.263, 3.34, 9.164], [5.365, 8.711, 2.101], [9.889, 7.649, 1.973], [2.062, 6.293, 5.307], [4.784, 2.764, 7.971], [1.309, 0.543, 5.485], [8.176, 8.879, 0.12], [3.705, 1.299, 6.318], [9.428, 0.078, 1.724], [3.863, 4.152, 0.938], [1.285, 5.488, 7.813], [1.966, 0.01, 2.587], [9.467, 4.937, 9.99], [5.075, 9.164, 7.581], [7.544, 1.499, 4.138], [7.662, 9.381, 2.94], [9.089, 1.433, 6.237], [5.843, 8.25, 10.089], [10.366, 9.491, 7.168], [1.523, 7.956, 8.666], [9.835, 5.992, 4.018], [0.36, 0.211, 9.646], [10.377, 2.351, 0.391], [3.297, 4.212, 5.915]], "O": [[9.28, 3.951, 5.161], [2.467, 1.408, 0.148], [7.813, 8.743, 7.734], [1.116, 4.712, 1.094], [2.154, 2.651, 2.428], [7.028, 0.076, 6.092], [5.688, 2.79, 5.184], [7.533, 6.426, 4.472], [3.047, 7.655, 3.133], [3.941, 6.628, 7.241], [3.379, 8.752, 9.86], [9.158, 7.39, 5.938], [2.994, 6.364, 9.896], [5.398, 5.175, 9.567], [6.057, 3.166, 2.851], [8.242, 0.699, 9.937], [5.278, 6.532, 3.995], [2.968, 4.972, 3.137], [0.853, 3.1, 6.682], [0.865, 4.105, 4.216], [9.832, 10.46, 4.299], [3.313, 8.606, 5.574], [1.022, 8.691, 4.337]], "Si": [[5.346, 1.015, 0.347], [4.376, 2.88, 6.21], [9.786, 3.006, 6.408], [2.308, 4.777, 4.585], [0.222, 3.954, 10.477], [2.68, 5.652, 6.795], [10.263, 0.189, 5.988], [1.162, 10.283, 3.933], [6.602, 9.207, 6.769], [1.046, 9.722, 8.442], [5.84, 3.424, 9.134], [2.316, 7.777, 4.573], [4.475, 7.991, 6.502], [9.29, 8.16, 7.372], [3.944, 1.129, 8.061], [8.526, 0.31, 3.211], [9.688, 0.834, 0.19], [4.571, 7.33, 2.788], [5.062, 3.02, 1.542], [4.796, 9.254, 9.243], [2.688, 1.237, 1.786], [4.19, 5.611, 0.134], [1.142, 1.77, 9.864], [2.417, 4.121, 1.866], [8.906, 8.935, 1.676]]}}, "structure_relaxed_by_dft": {"cubic_cell_side_angstrom": 10.538, "positions_angstrom": {"B": [[0.683, 3.93, 7.905], [10.188, 4.653, 4.414], [7.612, 10.253, 0.114], [0.726, 6.718, 8.295], [6.801, 5.48, 9.358], [7.256, 7.906, 10.085], [6.402, 2.482, 4.008], [2.378, 0.709, 6.422], [8.785, 6.632, 4.871], [5.32, 7.937, 0.876], [6.323, 6.99, 4.727], [2.635, 7.643, 9.478], [9.071, 6.242, 9.474], [8.759, 4.205, 8.849], [7.816, 1.065, 5.536], [6.445, 9.576, 2.133], [9.971, 6.771, 2.891]], "N": [[2.315, 0.271, 7.849], [9.612, 3.811, 7.86], [6.03, 7.955, 5.72], [4.833, 6.637, 1.244], [9.814, 6.995, 8.512], [4.401, 1.432, 1.737], [7.626, 6.579, 9.697], [6.541, 10.538, 1.012], [4.792, 0.403, 9.4], [7.294, 4.27, 8.783], [5.907, 2.632, 0.076], [1.279, 3.339, 9.155], [5.334, 8.696, 2.123], [9.901, 7.637, 1.945], [2.057, 6.272, 5.304], [4.803, 2.749, 7.955], [1.302, 0.545, 5.471], [8.168, 8.87, 0.11], [3.695, 1.308, 6.303], [9.408, 0.087, 1.715], [3.848, 4.136, 0.924], [1.284, 5.48, 7.807], [1.965, 10.522, 2.58], [9.461, 4.935, 9.982], [5.06, 9.165, 7.567], [7.54, 1.497, 4.114], [7.656, 9.344, 2.941], [9.073, 1.441, 6.222], [5.83, 8.241, 10.088], [10.348, 9.479, 7.158], [1.521, 7.945, 8.638], [9.831, 5.994, 4.004], [0.356, 0.219, 9.632], [10.359, 2.359, 0.384], [3.309, 4.206, 5.915]], "O": [[9.272, 3.962, 5.158], [2.463, 1.393, 0.16], [7.791, 8.736, 7.729], [1.12, 4.712, 1.111], [2.158, 2.634, 2.434], [7.016, 0.085, 6.075], [5.714, 2.788, 5.195], [7.522, 6.416, 4.448], [3.008, 7.608, 3.117], [3.941, 6.623, 7.229], [3.368, 8.741, 9.853], [9.134, 7.391, 5.924], [2.976, 6.355, 9.881], [5.377, 5.168, 9.555], [6.043, 3.186, 2.857], [8.224, 0.708, 9.924], [5.249, 6.514, 4.007], [3.0, 4.94, 3.144], [0.864, 3.085, 6.674], [0.87, 4.103, 4.186], [9.819, 10.438, 4.294], [3.304, 8.591, 5.553], [1.004, 8.668, 4.341]], "Si": [[5.348, 1.01, 0.359], [4.393, 2.874, 6.205], [9.778, 3.008, 6.4], [2.318, 4.754, 4.585], [0.229, 3.958, 10.469], [2.68, 5.639, 6.792], [10.243, 0.196, 5.984], [1.155, 10.259, 3.93], [6.589, 9.206, 6.751], [1.042, 9.708, 8.434], [5.842, 3.418, 9.127], [2.298, 7.754, 4.565], [4.469, 7.985, 6.485], [9.271, 8.151, 7.362], [3.936, 1.12, 8.051], [8.513, 0.297, 3.204], [9.672, 0.845, 0.186], [4.544, 7.3, 2.786], [5.057, 3.022, 1.547], [4.789, 9.245, 9.237], [2.695, 1.219, 1.796], [4.169, 5.6, 0.134], [1.152, 1.767, 9.847], [2.418, 4.105, 1.871], [8.902, 8.914, 1.663]]}}, "notes_on_the_results": {"known_limit": "Over the 6 cells of amorphous Si₆₀B₄₀ oxynitride with 59% N, 8 of the 102 B atoms have only two neighbours. The learned potential's fast quench often leaves such atoms, so boron's coordination here, and the properties that depend on it, needn't be a real glass's."}, "run_times": ["melt and quench on the learned potential PET-MAD-S 1.6 (with VASP's single points, to correct its pressure), 6 runs (100 to 103 atoms): 3,240 to 15,683 s each on 4 vCPUs (AMD EPYC, Intel Xeon).", "r²SCAN+rVV10 relaxation in VASP, 6 runs (100 to 103 atoms): 229 to 402 s each on 16 vCPUs (AMD EPYC, Intel Xeon).", "r²SCAN response to a field in VASP, 4 runs (100 to 103 atoms): 749 to 1,369 s each on 16 vCPUs (AMD EPYC, Intel Xeon).", "r²SCAN+rVV10 force constants in VASP, 4 runs (100 to 103 atoms): 402 to 756 s each on 16 vCPUs (AMD EPYC, Intel Xeon).", "r²SCAN+rVV10 elastic constants in VASP, 6 runs (100 to 103 atoms): 501 to 923 s each on 16 vCPUs (AMD EPYC, Intel Xeon).", "HSE06 levels in VASP, 4 runs (100 to 103 atoms): 132 to 153 s each on 16 vCPUs (AMD EPYC, Intel Xeon).", "r²SCAN optical spectrum in VASP, 4 runs (100 to 103 atoms): 453 to 713 s each on 16 vCPUs (AMD EPYC).", "r²SCAN response to a field in VASP (again, by damped steps, as the Born charges had missed their sum rule) (103 atoms): 2,344 s on 16 vCPUs (AMD EPYC)."]}